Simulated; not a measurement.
{"formula": "BaB2S4", "space_group": "R-3c", "property": "band gap", "method": {"name": "HSE06, without phonons or spin–orbit coupling, but for the values that name the coupling", "program": "dft", "known_error": "In our tests on 150 semiconductors to which it gave 1 to 4 eV, HSE06 missed the measured gap by 0.3 eV on average, and was up to about 1 eV too narrow in ionic ones."}, "notes": ["HSE06's band edges were sought on its k-mesh, at points where the ground state's bands lie at or near their edges, and where its own levels pointed to a narrower gap. So a place that symmetry doesn't fix is usually taken from those bands, and is only rough.", "Coordinates of k are in the reciprocal axes of the conventional cell."], "caution": "The crystal's structure or ground state is in some doubt; see the notes after the results.", "values": {"band_gap_eV": 3.9, "gap_type": "indirect", "valence_top_at": "near k = (0.34, 0.34, 0)", "conduction_bottom_at": "Γ", "least_direct_gap_eV": 3.97, "least_direct_gap_at": "Γ", "band_gap_with_spin_orbit_eV": 3.89}, "structure": {"cell": {"a": 8.822, "c": 44.863}, "sites": [["Ba", "6a", 0, 0, 0.25], ["Ba", "12c", 0, 0, 0.1506], ["B", "36f", 0.0314, 0.2129, 0.4597], ["S", "36f", 0.0332, 0.2269, 0.5422], ["S", "36f", 0.0374, 0.2796, 0.7971]], "relaxed_in": "r²SCAN+rVV10", "starting_structure": "a calculated one from the Open Quantum Materials Database"}, "ground_state": {"method": "r²SCAN+rVV10", "program": "dft", "energy_above_hull_meV_per_atom": 32, "band_gap_eV": 3.2, "magnetic_order": "none"}, "notes_on_the_results": {"notes": ["The gap with spin–orbit coupling is HSE06's, less the 0.01 eV that the coupling takes from the gap in r²SCAN on this structure.", "The remaining notes are on the crystal's structure and ground state.", "The crystal lies 32 meV per atom above another structure of this formula, a measured one (COD 1510637) in space group Cc."]}, "run_times": {"this_property": ["HSE06 single point with band energies (42 atoms, 16 k-points, bands at 5 k-points): 47 s on 32 vCPUs (AMD EPYC).", "r²SCAN single point (42 atoms, 16 k-points): 14 s on 4 vCPUs (AMD EPYC).", "r²SCAN single point (42 atoms, 49 k-points): 11 s on 16 vCPUs (AMD EPYC).", "r²SCAN single point with band energies, 2 runs (42 atoms, 16 k-points): 16 s (bands at 15 k-points) and 18 s (bands at 21 k-points) on 16 vCPUs (AMD EPYC).", "r²SCAN+SOC single point with band energies (42 atoms, 16 k-points, with a search for the band edges over many further k-points): 19 s on 16 vCPUs (AMD EPYC).", "Together these used 43 vCPU-minutes.", "Of these, the runs added for a study of the band edges with spin–orbit coupling (methods run: r²SCAN, r²SCAN+SOC) used 18 vCPU-minutes.", "A calculation may also rest on runs that weren't added for it."]}}